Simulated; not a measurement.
{"material": "amorphous Ti₀.₈Ga₀.₂O₁.₉ on GaAs", "family": "amorphous insulators on silicon, germanium and other cubic channels", "design": {"channel": "GaAs", "host": "Ti", "guest": "Ga", "share": 0.2, "nitrogen": 0}, "what": "one cell of amorphous Ti₀.₈Ga₀.₂O₁.₉", "formula": "Ga8Ti32O76", "method": "Quenched from the melt with the learned potential PET-MAD, which also gave the vibrations, and relaxed with its cell in r²SCAN (our DFT code). The gap with vibrations is from one snapshot, so its difference from the gap at rest is noisy. A gap is at Γ. It passes over one filled level for every 20 anions, and up to as many empty ones that are spread over fewer than ten atoms. Our DFT code is version 0.2.0, and VASP is version 6.6.1, in our patched build r10. PET-MAD gives forces in two ways, as the gradient of its energy and by a quicker direct prediction, which needn't agree with it. This cell was quenched with the gradient, and the glasses in the method's own check against measurements with the direct forces. The optical permittivity is from r²SCAN in VASP.", "check_against_measurements": {"summary": "This method failed its check, against internal photoemission from one group on 12 channels and photoemission from seven groups on silicon. Between channels, a change in the insulator's conduction edge over the channel's valence edge was 0.68 eV off (root mean square), where 0.5 was allowed and predicting no change gives 0.70. A change of insulator was 0.69 eV off for electrons, against 0.64, and 0.87 for holes, against 0.92. Without silica, both were about twice as far off as predicting no change. Against internal photoemission, the conduction edges of insulators other than silica lay 0.5 eV too low on silicon, on average, and 0.5 eV too high on germanium. Barriers for holes were 0.7 eV too high on average, and Al₂O₃'s and HfO₂'s on silicon 0.9 to 2.3 eV too high. Nine of the alloy channels weren't compared, SiGe among them. The channel's gap, which the barrier for electrons subtracts, is unchecked, as are the density, the permittivity and the bonds.", "properties": {}}, "caveats": ["By our own rule, a cell is partly crystallised if its cations' strongest Bragg peak is over half a perfect crystal's. Glassy ones have 0.15 to 0.4 of it, and some lie between.", "The hybrid's gaps of these glasses can miss those of real films by about 2 eV either way. Silica's is 9.9 eV against a measured 8.9 (Afanas'ev and Stesmans, 2000)."], "quench_ps": 14.1, "partly_crystallised": false, "density_g_cm3": 3.666, "optical_permittivity_zz": 4.472, "gap_ev": {"r2scan": 3.323, "hse06": 4.534, "dielectric_dependent_pbe0": 5.045, "dielectric_dependent_pbe0_with_vibrations": 4.775}, "cations": {"Ga": {"anions_around": 4.625, "median_bond_angstrom": 1.873}, "Ti": {"anions_around": 5.375, "median_bond_angstrom": 1.934}}, "largest_force_left_ev_angstrom": 0.04, "structure_from_learned_potential": {"lattice_angstrom": [[11.608, 0.0, 0.0], [0.0, 11.608, 0.0], [0.0, 0.0, 11.608]], "sites_fractional": [["O", 0.3604, 0.0469, 0.4221], ["O", 0.5715, 0.6807, 0.6205], ["O", 0.3613, 0.5182, 0.3532], ["O", 0.3717, 0.9878, 0.9171], ["Ti", 0.4273, 0.0388, 0.0866], ["Ti", 0.9952, 0.4527, 0.4219], ["Ga", 0.5597, 0.8103, 0.1641], ["Ti", 0.1594, 0.2557, 0.7202], ["O", 0.1225, 0.0769, 0.4573], ["O", 0.1582, 0.9392, 0.7837], ["O", 0.3582, 0.0359, 0.6981], ["Ti", 0.7661, 0.731, 0.076], ["O", 0.732, 0.1341, 0.697], ["O", 0.1102, 0.2833, 0.0886], ["Ga", 0.47, 0.316, 0.0542], ["Ti", 0.9043, 0.7015, 0.7907], ["Ga", 0.6183, 0.7766, 0.7476], ["O", 0.8093, 0.6563, 0.9343], ["O", 0.9951, 0.5607, 0.7984], ["Ti", 0.9164, 0.4552, 0.698], ["O", 0.4962, 0.1296, 0.223], ["Ti", 0.1018, 0.2036, 0.3727], ["O", 0.9123, 0.4875, 0.5519], ["Ti", 0.1631, 0.528, 0.7549], ["O", 0.718, 0.4465, 0.9921], ["O", 0.8647, 0.5025, 0.3406], ["Ti", 0.3808, 0.13, 0.8371], ["O", 0.1237, 0.9097, 0.2884], ["O", 0.5777, 0.9254, 0.7295], ["O", 0.4647, 0.266, 0.4269], ["O", 0.7752, 0.7926, 0.7259], ["O", 0.4828, 0.2462, 0.7674], ["O", 0.7715, 0.5549, 0.7294], ["Ti", 0.7307, 0.6205, 0.3543], ["O", 0.5745, 0.6601, 0.3356], ["O", 0.584, 0.6584, 0.8469], ["O", 0.272, 0.4061, 0.7635], ["O", 0.7075, 0.8214, 0.2319], ["O", 0.1279, 0.5335, 0.4544], ["Ti", 0.9975, 0.964, 0.2119], ["Ti", 0.1877, 0.671, 0.4765], ["Ti", 0.8627, 0.1823, 0.8118], ["O", 0.5571, 0.4191, 0.2996], ["Ti", 0.6268, 0.5209, 0.6345], ["O", 0.063, 0.7589, 0.4567], ["O", 0.4438, 0.4222, 0.941], ["O", 0.005, 0.2985, 0.4455], ["O", 0.196, 0.6007, 0.887], ["Ti", 0.9713, 0.2049, 0.1023], ["O", 0.3813, 0.7728, 0.7515], ["Ti", 0.4153, 0.6636, 0.3484], ["Ti", 0.4145, 0.3742, 0.3168], ["Ti", 0.9101, 0.9195, 0.9779], ["O", 0.019, 0.1413, 0.2503], ["O", 0.8929, 0.0231, 0.8433], ["O", 0.0027, 0.5851, 0.0761], ["O", 0.56, 0.0822, 0.5347], ["O", 0.0538, 0.4431, 0.2553], ["Ti", 0.4031, 0.6644, 0.6458], ["Ga", 0.6309, 0.3583, 0.4311], ["O", 0.308, 0.9743, 0.1601], ["Ti", 0.0198, 0.9823, 0.7449], ["O", 0.4329, 0.1754, 0.9912], ["Ti", 0.4341, 0.3993, 0.7919], ["O", 0.3724, 0.7072, 0.4976], ["O", 0.652, 0.0244, 0.3266], ["O", 0.0706, 0.3911, 0.6991], ["O", 0.7947, 0.7395, 0.4324], ["Ti", 0.4918, 0.1121, 0.3933], ["O", 0.9901, 0.0448, 0.0617], ["O", 0.9434, 0.8444, 0.1234], ["O", 0.4177, 0.7771, 0.2247], ["Ti", 0.1885, 0.3782, 0.1819], ["Ti", 0.7515, 0.9077, 0.3578], ["O", 0.5442, 0.9454, 0.0866], ["O", 0.4546, 0.5107, 0.6667], ["Ga", 0.8486, 0.8065, 0.5778], ["O", 0.7956, 0.616, 0.1916], ["O", 0.6305, 0.353, 0.5907], ["O", 0.3636, 0.3465, 0.1665], ["O", 0.2224, 0.2951, 0.321], ["Ti", 0.6917, 0.5547, 0.8788], ["Ga", 0.2786, 0.0565, 0.5572], ["Ti", 0.9174, 0.4992, 0.1801], ["Ga", 0.3147, 0.9081, 0.7884], ["Ti", 0.0855, 0.9152, 0.4721], ["Ti", 0.2552, 0.8334, 0.2126], ["O", 0.6164, 0.2787, 0.1075], ["O", 0.2434, 0.194, 0.8419], ["O", 0.768, 0.8777, 0.9962], ["O", 0.6111, 0.4313, 0.7842], ["Ti", 0.1496, 0.6228, 0.0366], ["O", 0.9539, 0.7099, 0.6462], ["O", 0.9772, 0.8245, 0.8641], ["Ti", 0.6557, 0.0129, 0.6287], ["O", 0.8981, 0.9548, 0.3356], ["O", 0.2309, 0.2076, 0.5981], ["O", 0.1971, 0.7665, 0.0886], ["O", 0.8822, 0.3559, 0.1267], ["O", 0.2303, 0.6212, 0.6436], ["Ga", 0.6503, 0.2742, 0.7328], ["O", 0.702, 0.2453, 0.3466], ["O", 0.6195, 0.7006, 0.0663], ["O", 0.2145, 0.9027, 0.5489], ["O", 0.2262, 0.5165, 0.114], ["Ti", 0.7528, 0.2992, 0.0222], ["O", 0.9151, 0.2365, 0.9491], ["O", 0.7115, 0.2299, 0.8844], ["Ti", 0.6685, 0.1626, 0.2239], ["O", 0.744, 0.9245, 0.5264], ["O", 0.9742, 0.9324, 0.5977], ["O", 0.247, 0.7152, 0.3289], ["O", 0.0274, 0.1487, 0.7332], ["O", 0.8444, 0.321, 0.7291], ["O", 0.6794, 0.5187, 0.4767], ["O", 0.7967, 0.1581, 0.1319]]}, "structure_after_r2scan": {"lattice_angstrom": [[11.282, -0.231, -0.218], [-0.231, 11.689, -0.399], [-0.218, -0.399, 11.376]], "sites_fractional": [["O", 0.3762, 0.9432, 0.3879], ["O", 0.5679, 0.6911, 0.615], ["O", 0.345, 0.492, 0.322], ["O", 0.3617, 0.9921, 0.9002], ["Ti", 0.4331, 0.0212, 0.0615], ["Ti", 0.9791, 0.4438, 0.4123], ["Ga", 0.5517, 0.7821, 0.136], ["Ti", 0.1586, 0.272, 0.7161], ["O", 0.1518, 0.0505, 0.4694], ["O", 0.1529, 0.944, 0.7614], ["O", 0.3533, 0.027, 0.6722], ["Ti", 0.7994, 0.7575, 0.0925], ["O", 0.7288, 0.1592, 0.6904], ["O", 0.1283, 0.296, 0.1101], ["Ga", 0.4768, 0.3044, 0.0656], ["Ti", 0.898, 0.7069, 0.7762], ["Ga", 0.6034, 0.8006, 0.7498], ["O", 0.8231, 0.6699, 0.9467], ["O", 0.0053, 0.5819, 0.7829], ["Ti", 0.907, 0.4586, 0.6923], ["O", 0.5111, 0.112, 0.2055], ["Ti", 0.1377, 0.2094, 0.417], ["O", 0.87, 0.4292, 0.5377], ["Ti", 0.1642, 0.5377, 0.7506], ["O", 0.7771, 0.4596, 0.0346], ["O", 0.8419, 0.4962, 0.3295], ["Ti", 0.3889, 0.1321, 0.8223], ["O", 0.1276, 0.909, 0.2839], ["O", 0.5803, 0.9514, 0.7281], ["O", 0.3632, 0.1759, 0.3865], ["O", 0.7665, 0.8037, 0.726], ["O", 0.4854, 0.2586, 0.7638], ["O", 0.7849, 0.5672, 0.7324], ["Ti", 0.7238, 0.6162, 0.3582], ["O", 0.5682, 0.6271, 0.3087], ["O", 0.6024, 0.6642, 0.8266], ["O", 0.2696, 0.41, 0.7655], ["O", 0.6964, 0.8298, 0.2166], ["O", 0.0874, 0.5456, 0.4798], ["Ti", 0.01, 0.9813, 0.2133], ["Ti", 0.1728, 0.6866, 0.4677], ["Ti", 0.8676, 0.1923, 0.8197], ["O", 0.54, 0.3577, 0.3849], ["Ti", 0.6279, 0.5467, 0.6668], ["O", 0.0343, 0.753, 0.4186], ["O", 0.4406, 0.4136, 0.9631], ["O", 0.0117, 0.2907, 0.4353], ["O", 0.2165, 0.6064, 0.8895], ["Ti", 0.9942, 0.2133, 0.1226], ["O", 0.4007, 0.7844, 0.7469], ["Ti", 0.4028, 0.6364, 0.3284], ["Ti", 0.3936, 0.3285, 0.3372], ["Ti", 0.8957, 0.936, 0.9654], ["O", 0.0508, 0.1358, 0.263], ["O", 0.8749, 0.0332, 0.8364], ["O", 0.0089, 0.5697, 0.0619], ["O", 0.5359, 0.0892, 0.5163], ["O", 0.0563, 0.4722, 0.2594], ["Ti", 0.4014, 0.6598, 0.6399], ["Ga", 0.693, 0.3786, 0.4639], ["O", 0.3166, 0.9699, 0.1513], ["Ti", 0.011, 0.9901, 0.7409], ["O", 0.4584, 0.166, 0.9791], ["Ti", 0.4349, 0.4054, 0.8084], ["O", 0.3703, 0.6787, 0.4838], ["O", 0.6616, 0.0345, 0.3309], ["O", 0.0629, 0.3978, 0.6977], ["O", 0.7754, 0.758, 0.4249], ["Ti", 0.4713, 0.0686, 0.3629], ["O", 0.9951, 0.0485, 0.0631], ["O", 0.9368, 0.85, 0.1124], ["O", 0.4151, 0.7549, 0.2117], ["Ti", 0.1971, 0.4145, 0.2088], ["Ti", 0.7517, 0.9156, 0.3555], ["O", 0.5234, 0.9036, 0.0498], ["O", 0.4529, 0.5197, 0.6864], ["Ga", 0.827, 0.8167, 0.5779], ["O", 0.8216, 0.6441, 0.1995], ["O", 0.6419, 0.3821, 0.6177], ["O", 0.3692, 0.316, 0.1789], ["O", 0.2154, 0.3256, 0.347], ["Ti", 0.684, 0.5806, 0.9312], ["Ga", 0.2946, 0.9907, 0.5211], ["Ti", 0.9034, 0.5072, 0.1602], ["Ga", 0.3082, 0.9055, 0.767], ["Ti", 0.0603, 0.903, 0.4544], ["Ti", 0.2673, 0.8378, 0.2182], ["O", 0.6292, 0.2981, 0.1332], ["O", 0.2554, 0.1994, 0.8282], ["O", 0.7543, 0.8793, 0.9887], ["O", 0.6144, 0.4516, 0.8233], ["Ti", 0.1597, 0.6208, 0.037], ["O", 0.9387, 0.7144, 0.629], ["O", 0.9724, 0.8465, 0.8528], ["Ti", 0.6419, 0.0372, 0.6187], ["O", 0.911, 0.9555, 0.3423], ["O", 0.2062, 0.242, 0.5764], ["O", 0.1922, 0.7698, 0.0907], ["O", 0.9003, 0.3398, 0.1618], ["O", 0.2291, 0.6305, 0.6449], ["Ga", 0.6602, 0.2999, 0.7527], ["O", 0.7429, 0.2613, 0.3645], ["O", 0.628, 0.6647, 0.0568], ["O", 0.201, 0.85, 0.5321], ["O", 0.2487, 0.5275, 0.1155], ["Ti", 0.7676, 0.2995, 0.0453], ["O", 0.9254, 0.2364, 0.9654], ["O", 0.7115, 0.2392, 0.8994], ["Ti", 0.6799, 0.1759, 0.2412], ["O", 0.7323, 0.9413, 0.5253], ["O", 0.9626, 0.9335, 0.589], ["O", 0.2356, 0.7028, 0.32], ["O", 0.0204, 0.1584, 0.7377], ["O", 0.8443, 0.3427, 0.7648], ["O", 0.6842, 0.5436, 0.4917], ["O", 0.7933, 0.1512, 0.1379]]}, "run_times": ["r²SCAN and HSE06 on the channel's crystal in our DFT code (8 atoms): 46 s on 16 vCPUs (Intel Xeon).", "melt and quench of the insulator on the channel with PET-MAD, 10 runs (245 atoms): 866 to 1,186 s each on 16 vCPUs (Intel Xeon).", "r²SCAN relaxation of the stack in our DFT code, 10 runs (245 atoms): 267 to 731 s each on 16 vCPUs (Intel Xeon).", "melt, quench and vibrations of the glass with PET-MAD, on its energy's gradient, 6 runs (116 atoms): 4,272 to 4,612 s each on 4 vCPUs (AMD EPYC).", "r²SCAN relaxation of the glass in our DFT code, 6 runs (116 atoms): 158 to 660 s each on 16 vCPUs (AMD EPYC).", "levels of the glass in our DFT code, once with HSE06 and twice with dielectric-dependent PBE0, 6 runs (116 atoms): 365 to 1,112 s each on 16 vCPUs (AMD EPYC, Intel Xeon)."]}